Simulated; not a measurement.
{"formula": "Ba2HgB2S6", "space_group": "C2/m", "property": "band gap", "method": {"name": "HSE06, without phonons or spin–orbit coupling, but for the values that name the coupling", "program": "dft", "known_error": "In our tests on 150 semiconductors to which it gave 1 to 4 eV, HSE06 missed the measured gap by 0.3 eV on average, and was up to about 1 eV too narrow in ionic ones."}, "notes": ["HSE06's band edges were sought on its k-mesh, at points where the ground state's bands lie at or near their edges, and where its own levels pointed to a narrower gap. So a place that symmetry doesn't fix is usually taken from those bands, and is only rough.", "The change that spin–orbit coupling makes to the gap is from HSE06 made self-consistent with it.", "Coordinates of k are in the reciprocal axes of the conventional cell."], "structure": {"cell": {"a": 11.728, "b": 6.459, "c": 7.663, "beta": 114.81}, "sites": [["Ba", "4i", 0.197, 0, 0.7071], ["Hg", "2a", 0, 0, 0], ["B", "4i", 0.4658, 0, 0.2434], ["S", "4i", 0.2991, 0, 0.1683], ["S", "8j", 0.057, 0.2588, 0.2928]], "relaxed_in": "r²SCAN", "starting_structure": "a calculated one from the Alexandria database"}, "values": {"band_gap_eV": 1.18, "gap_type": "indirect", "valence_top_at": "zone-boundary point k = (1, 0, 0)", "conduction_bottom_at": "near k = (0.38, 0, −0.25)", "least_direct_gap_eV": 1.31, "least_direct_gap_at": "near k = (0.45, 0, 0.07)", "band_gap_with_spin_orbit_eV": 1.17, "least_direct_gap_with_spin_orbit_eV": 1.3}, "ground_state": {"method": "r²SCAN", "program": "dft", "energy_above_hull_meV_per_atom": 55, "band_gap_eV": 0.63, "band_gap_with_spin_orbit_eV": 0.61, "magnetic_order": "none"}, "run_times": {"this_property": ["HSE06 single point with band energies, 2 runs (11 atoms): 10 s (16 k-points, bands at 2 k-points) and 22 s (60 k-points, bands at 5 k-points) on 16 vCPUs (Intel Xeon).", "HSE06+SOC single point with band energies (11 atoms, 16 k-points, bands at 2 k-points): 76 s on 16 vCPUs (Intel Xeon).", "Together these used 29 vCPU-minutes."]}}